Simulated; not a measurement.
{"formula": "Hg3CdS4", "space_group": "Pmn2_1", "property": "refractive index and optical absorption", "method": {"name": "r²SCAN+rVV10 by independent particles, moved to HSE06's gap, without excitons, local fields, phonons or spin–orbit coupling", "program": "dft", "known_error": "In our tests on 54 crystals with direct gaps over 1.2 eV, it missed the refractive index measured below the gap by 3% on average, while Abbe numbers were about a quarter too high, and absorption near the edge was often only half the measured."}, "caution": "Some of these results are doubtful; see the notes after them.", "values": {"refractive_index_at_long_wavelengths": 2.74, "electronic_permittivity": 7.49, "refractive_index_at_589_nm": 2.69, "refractive_index_at_589_nm_by_polarisation": {"along a": 2.68, "along b": 2.68, "along c": 2.71}, "birefringence_at_long_wavelengths": 0.023, "birefringence_at_589_nm": 0.026, "abbe_number": null, "onset_of_direct_absorption_at_1_per_μm_eV": 0.91, "onset_above_band_gap_eV": 0.03, "onset_of_direct_absorption_at_10_per_μm_eV": 2.32, "direct_absorption_at_589_nm_per_μm": 9.0, "efficiency_of_an_ideal_solar_cell_0.5_μm_thick_by_direct_absorption_percent": 28.3}, "structure": {"cell": {"a": 8.323, "b": 7.209, "c": 6.791}, "sites": [["Hg", "2a", 0, 0.1672, 0], ["Hg", "4b", 0.2497, 0.3333, 0.4999], ["Cd", "2a", 0, 0.8327, 0.4997], ["S", "2a", 0, 0.1641, 0.6231], ["S", "2a", 0, 0.8332, 0.1262], ["S", "4b", 0.2486, 0.6673, 0.6229]], "relaxed_in": "r²SCAN+rVV10", "starting_structure": "a calculated one from the Alexandria database"}, "ground_state": {"method": "r²SCAN+rVV10", "program": "dft", "energy_above_hull_meV_per_atom": 36, "magnetic_order": "none"}, "notes_on_the_results": {"notes": ["Every transition is moved up by 0.62 eV, which makes the least direct gap 0.89 eV, as in HSE06. That is also its band gap.", "The transition across r²SCAN+rVV10's least direct gap, at Γ, is allowed: its Kane energy 2|p|²/m is 4.90 eV, as a mean over polarisations (7.4 along a, 7.3 along b and 0.00 along c). That is summed over the 2 transitions within about 0.03 eV of the lowest. Another strong transition lies only 0.10 eV higher, and isn't counted.", "Some polarisation reaches 1 per μm at 0.90 eV, and at 0.99 eV all of them do, a spread of 0.10 eV. By axis, it is first reached at 0.90 eV along a, 0.90 eV along b and 0.99 eV along c.", "Up to 8 eV, the mean ε₂, smoothed, has peaks of 6.4 at 4.4 eV and 9.4 at 7.4 eV.", "Light of 589 nm lies above the direct gap, so the index there is the real part of a complex one, which we haven't tested and which can change fast with the wavelength. The mean index doesn't rise from 656 nm to 486, where it is 2.71 and 2.70, so it has no Abbe number.", "Sunlight (AM1.5G) offers 52.1 mA/cm² above the band gap of 0.89 eV, of which a film 500 nm thick on a mirror, with no reflection at its front, absorbs 51.1. With only the radiative loss of a perfect absorber with that gap, a film's efficiency would be 28.3%. That is as uncertain as the absorption near the edge.", "The shift exceeds the gap that it corrects, so the strength of the absorption near the edge is uncertain. If p, d or f levels of Hg form a band edge, spin–orbit coupling mixes them, which can shrink the spread between polarisations.", "The onsets share the error of HSE06's gap. In our tests on 27 semiconductors to which it gave under 1 eV, HSE06 missed the measured gap by 0.2 eV on average.", "The remaining notes are on the crystal's structure and ground state.", "In r²SCAN+rVV10, a gap as narrow as this crystal's is often half the real one, or less."]}, "run_times": {"this_property": ["HSE06 single point with band energies, 2 runs (16 atoms, 54 k-points): 45 s (bands at 3 k-points) and 69 s (bands at 4 k-points) on 32 vCPUs (AMD EPYC).", "r²SCAN+rVV10 single point with independent-particle optics, 2 runs (16 atoms, 96 k-points): 25 s (1 k-point for the optics, 21 empty bands) and 15 min (74 empty bands) on 16 vCPUs (AMD EPYC).", "Together these used 5.1 vCPU-hours."]}}